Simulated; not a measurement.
{"formula": "BaAg2(CO3)2", "space_group": "P-3", "property": "orbital make-up of the electronic states", "method": {"name": "r²SCAN+rVV10, with Löwdin's projections of the states", "program": "our DFT code", "known_error": "In our tests on 61 crystals, our DFT code and VASP agreed within 0.05 eV on a centre and 1 point on a share nine times in ten, but another choice of orbitals often changes a share by 10 to 60% of itself, and typically moves a centre by 0.1 eV, or by 0.3 for an early metal's d and 0.7 for a metal's p."}, "notes": ["Our DFT code projects the states on free atoms' orbitals, made orthogonal by Löwdin's method, and our own script averages over energy, so counts and shares are approximate.", "A shell's centre is the mean energy of the middle 80% of its filled states, over all its element's atoms, and its marks are the means around their 10% and 90% points. Its count includes its share of the bonds, so a formally empty shell has one too.", "What a shell has below the lowest energy that is counted, as in the 2s bands of N, O and F, is left out, so its count can be short.", "Energies are from the valence-band top, and states are counted down to −12 eV, or −17 for Ba 5p. A shell may have gaps between its marks, so its centre is a mean and needn't be a level. Weight in a distant band can pull a mark far out, and the centre too.", "The shares of the highest filled and the lowest empty state are means over any states that are degenerate with them. Those within 0.3 eV can differ, since a flatter band nearby can outweigh that state.", "The empty d shell of Ba is projected on for the shares, and not for the counts.", "The d shell of Ba is wide enough to take in part of the neighbours' states, so its weight in the filled states can be too high.", "These states are calculated without spin–orbit coupling, which would split Ba 5p.", "The remaining notes are on the crystal's structure and ground state.", "r²SCAN+rVV10 puts Cu's and Ag's filled d levels too high, so such a compound's gap is typically 0.8 to 1.5 eV too narrow, and can close."], "caution": "Some of these results are doubtful; see the notes after them.", "structure": {"cell": {"a": 5.559, "c": 6.161}, "sites": [["Ag", "2d", "1/3", "2/3", 0.2919], ["Ba", "1a", 0, 0, 0], ["C", "2d", "1/3", "2/3", 0.7444], ["O", "6g", 0.1117, 0.4261, 0.7451]], "relaxed_in": "r²SCAN+rVV10", "starting_structure": "a calculated one from the Alexandria database"}, "values": {"filled_shells": {"Ag 4d": {"electrons_per_atom": 9.9, "centre_eV": -1.78, "lower_mark_eV": -3.2, "upper_mark_eV": -0.7}, "Ba 5p": {"electrons_per_atom": 5.9, "centre_eV": -11.1, "lower_mark_eV": -11.4, "upper_mark_eV": -8.4}, "C 2p": {"electrons_per_atom": 1.4, "centre_eV": -6.48, "lower_mark_eV": -6.9, "upper_mark_eV": -5.8}, "O 2p": {"electrons_per_atom": 4.9, "centre_eV": -3.65, "lower_mark_eV": -7.6, "upper_mark_eV": -0.7}}, "shares_within_0.3_eV_of_the_valence_band_top_percent": {"O 2p": 62, "Ag 4d": 34, "Ba 5d": 1, "the rest": 3}, "shares_within_0.3_eV_of_the_conduction_band_bottom_percent": {"O 2p": 9, "Ag 4d": 3, "C 2p": 1, "the rest": 87}, "shares_of_the_highest_filled_state_percent": {"O 2p": 65, "Ag 4d": 32, "the rest": 3}, "shares_of_the_lowest_empty_state_percent": {"O 2p": 8, "Ag 4d": 4, "the rest": 88}}, "ground_state": {"method": "r²SCAN+rVV10", "program": "our DFT code", "energy_above_hull_meV_per_atom": 121, "magnetic_order": "none"}, "notes_on_the_results": {"notes": ["The highest energy at which Ba 5p holds most of the states is −11.06 eV, and the next band begins 2.25 eV above that.", "The rest of the states lies in shells that aren't named, such as most elements' outer s, or in no orbital, as between the atoms. At the conduction-band bottom it is so large that the named shells are a poor description. Most metals' empty p shells aren't projected on, so their neighbours' counts and shares take in part of that weight."]}, "run_times": {"this_property": ["Our DFT code, r²SCAN+rVV10 single point with density of states, 2 runs (11 atoms, 100 k-points, 1,296-point k-mesh for the density of states): 14 s each on 16 vCPUs (AMD EPYC).", "Of these, the runs added for the analysis of the shells (methods run: r²SCAN+rVV10) used 3.7 vCPU-minutes.", "Of these, the runs added for the analysis of the band edges (methods run: r²SCAN+rVV10) used 3.7 vCPU-minutes.", "A calculation may also rest on runs that weren't added for it."]}}